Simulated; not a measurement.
{"property": "core-level binding energies and their shifts (XPS)", "surface": "amorphous HfO₂ with 6.7 F per nm²", "species": "F2 (fluorine), adsorbed whole. 1 of its F is bonded to 1 Hf of the surface.", "structure_from": "r²SCAN+rVV10 in our DFT code relaxed it, after a search with a learned potential. It's the lowest structure found in which the adsorbate stays whole, but the search also met a lower product of a reaction. In that functional it lies at -0.50 eV from the clean slab and the free adsorbate.", "series": ["Core levels after adsorption of fluorinating gases on amorphous HfO₂ with 6.7 F per nm², changing the gas"], "slab": "The slab was cut from a glass that the learned potential PET-MAD-S 1.6 quenched from the melt, and that r²SCAN+rVV10 relaxed to zero stress. Its lower part is held, and carries three split water molecules. That potential placed the water, and annealed the slab, and r²SCAN+rVV10 then chose among several forms. The top's F atoms took the places of the hydroxyls from four split water molecules. Here its cell has 55 O, 28 Hf, 10 F and 6 H in all, on 1.19 nm², which makes 0.84 of the added species per nm². This is one patch of 1.2 nm² of one glass, whose sites differ from each other and from other patches'. The clean face is metastable, as a rearranged form of a slab of 97 atoms lies about 0.3 eV lower in r²SCAN+rVV10.", "definition": "A binding energy is the energy that takes one electron out of that atom's core shell, with the other electrons relaxed and the nuclei held, as in the main line of an X-ray photoelectron spectrum (XPS). It counts from the clean face's vacuum level, with the substrate's own lines held where they are on the clean face, as spectra are aligned in practice. A measured spectrum counts from the sample's Fermi level, and so lies several eV lower, so it's the distances between the lines here, the substrate's included, that compare with one. A shift is this line less the other, so that a positive one is a higher binding energy. Its initial-state part is the change in the depth of the shell's Kohn–Sham level without a hole, and its final-state part is the rest, which is negative where the hole is better screened. Satellites, multiplets and vibrations are left out.", "method": "Plane-wave PAW DFT in VASP 6.6.1, in r²SCAN, HSE06 and PBEsol, all on that one structure, with a cutoff of 450 eV, real-space projectors, Gaussian smearing of 0.05 eV, the Γ point, and the Coulomb kernel cut off across the vacuum. The PAW files are O, Hf_sv_GW, F and H. Each energy is the difference of two self-consistent total energies, with and without the hole (ΔSCF). The hole is spherical and has no spin, and the rest of the core is frozen. The runs have no spin. The electron leaves the slab. Our own classical correction turns the thin slab, with a hole in every cell, into a thick solid with one hole. It treats the hole as a charge in a layered dielectric (after Komsa and Pasquarello, Phys. Rev. Lett. 110, 095505, 2013), whose permittivity is the slab's own answer to a field in r²SCAN. With a hole the bands' fillings are held, with few or no empty bands, so VASP's warnings of too few bands and of their order are expected. The energy is minimised until a step gains under 3 meV, or for at most 16 steps (twice, if those still gain over 30), in PBEsol from the ground state's orbitals, and then in each other functional from the last one's. That aims at the state which grows out of the ground state, though where the hole pulls an empty level down, electrons can drift into it. Charges are Bader's, from critic2, and count the hole's own. They're only a rough guide to a shift, since a hole makes its atom's basin swell, and the border between two atoms of one element moves easily. So a species' gain of Bader electrons overstates what the hole draws from the slab, most of all where its atom is bonded to the surface. A bond here is a distance within about 0.4 Å of the sum of two covalent radii.", "scale": "The calculation gives only differences, so each functional is made to match one measured line of each element, which no shift depends on: F 1s at 694.31 eV in HF gas (as given by Beach, 1985); Hf 4f7/2 at 14.2 eV from the Fermi level in hafnium (as given by the X-Ray Data Booklet), with HSE06 made to match r²SCAN on HfCl4 gas instead; O 1s at 539.9 eV in H2O gas (as given by Ozaki et al., 2016). ", "known_errors": "Our lab check was on OH, water and small molecules on oxides, half of them on TiO₂. r²SCAN missed 14 measured shifts between two lines of one element in one sample by 0.30 eV on average, or 11% of their mean size (HSE06 by 0.31 eV and PBEsol by 0.29 eV), and by 1.1 at most, and had the right sign in 14 of the 14 of 0.2 eV or more. It missed 4 distances between lines of unlike elements by 0.34 eV on average, or 0.16% (HSE06 by 0.26 eV and PBEsol by 0.53 eV), and by 0.5 at most. That met our own marks. It had no case like this one, with such a species on this sort of substrate, so these values' errors may be larger. A transition metal's own line in a compound is less sure: r²SCAN missed 6 measured shifts of Ti, Cr, Fe and Co between gases by 0.45 eV on average, or 18% (HSE06 by 0.30 eV). The scale of Hf is set in a metallic crystal, and carries over to other materials less well. On such scales r²SCAN's binding energies of gases were off from measurements by -0.1 to +0.1 eV for Sn, -1.2 to -0.3 eV for Ti, -1.1 to -0.3 eV for Cr, +0.3 to +0.4 eV for Fe and +0.2 to +0.9 eV for Co (at most 0.3%), and no other element was tested. A distance between such a line and another element's has that error too, and shifts between like compounds should be surer. On the molecules by which we chose the PAW files, r²SCAN's shifts differed on average from those of all-electron PySCF, whose whole core relaxes, by 0.03 eV for F (3%; 8 molecules; 0.01 eV in the final-state part alone), 0.04 eV for Hf (2%; 3 molecules; 0.25 eV in the final-state part alone) and 0.03 eV for O (2%; 8 molecules; 0.05 eV in the final-state part alone). In tests on a few insulators and semiconductors, a line moved by 0.03 eV on average and 0.16 at most with the holes twice as far apart, at the same coverage (21 holes, in PBEsol); by 0.03 eV on average and 0.10 at most with a thicker slab (9 holes, in PBEsol); by 0.01 eV on average and 0.08 at most with a finer k-mesh (15 holes, in PBEsol); by 0.03 eV on average and 0.13 at most with a cutoff of 600 eV and exact projectors (9 holes, in r²SCAN). Between our thin slabs of one compound, the distance of the substrate's own lines from each other varies by up to about 0.4 eV (0.7 in SrTiO₃). No shift of a surface species from a free molecule was checked against measurements, and such a one also has the error of the face's vacuum level. The lines are for this coverage, and include the field of the species in the other cells. In three PBEsol tests outside metals, a quarter of the coverage moved a line by 0.14 to 0.37 eV, or 14 to 27% of the species' change to the vacuum level. A line also depends on its structure: bonds 0.02 Å shorter moved one molecule's Hf 4f by 0.22 eV.", "doubts_on_the_structure": ["It counts as whole, but has 1 F–F bond stretched by over 18%, and so has gone part of the way to a reaction."], "substrate": {"about": "Its own lines are of a hole on one atom near the clean slab's middle, which is only 7 Å under its outermost atoms, moved by their initial-state shifts to the mean of that element's atoms there.", "binding_energy_eV": {"Hf 4f7/2": {"r²SCAN": 21.88, "HSE06": 21.89, "PBEsol": 21.55}, "O 1s": {"r²SCAN": 535.63, "HSE06": 535.63, "PBEsol": 535.78}}, "standard_deviation_of_those_atoms'_levels_in_r²SCAN_eV": {"Hf": 0.26, "O": 0.31}, "electronic_permittivity_in_the_slab's_middle_in_r²SCAN": 4.4, "change_of_the_vacuum_level_from_the_clean_face's_in_r²SCAN_eV": 0.35}, "lines": [{"line": "F 1s", "atom": "F1", "which_is": "F in F2, bonded to Hf of the surface", "atoms_like_it_with_itself": 1, "bond_lengths_ang": {"surface Hf": [2.25]}, "height_over_the_clean_face's_outermost_heavy_atom_ang": -1.6, "binding_energy_eV": {"r²SCAN": null, "HSE06": null, "PBEsol": null}}, {"line": "F 1s", "atom": "F2", "which_is": "F in F2 (which has no bond to the surface)", "atoms_like_it_with_itself": 1, "height_over_the_clean_face's_outermost_heavy_atom_ang": -0.9, "binding_energy_eV": {"r²SCAN": null, "HSE06": null, "PBEsol": null}}, {"line": "Hf 4f7/2", "atom": "Hf3", "which_is": "surface Hf bonded to 7 O, and to F of the species", "atoms_like_it_with_itself": 1, "bond_lengths_ang": {"O": "2.07 to 2.42", "species F": [2.25]}, "height_over_the_clean_face's_outermost_heavy_atom_ang": -3.8, "binding_energy_eV": {"r²SCAN": 22.48, "HSE06": 22.52, "PBEsol": 22.08}, "shifts": [{"from": "the substrate's own line", "eV": {"r²SCAN": 0.59, "HSE06": 0.63, "PBEsol": 0.53}, "initial-state_part_in_r²SCAN_eV": 0.58, "final-state_part_in_r²SCAN_eV": 0.01}], "in_r²SCAN": {"bader_charge_without_and_with_the_hole_e": [2.68, 2.82], "correction_for_the_hole's_images_already_included_eV": 2.28}}], "agreement_of_the_functionals": {"shifts_whose_sign_they_agree_on": 1, "shifts_whose_sign_they_disagree_on": 0, "their_mean_span": "0.11 eV, or 18% of the shifts' mean size"}, "clean_face's_top_atoms'_binding_energies_in_r²SCAN_eV": ["F bonded to 2 Hf, 1.6 Å deep: 691.22", "Hf bonded to 5 O and F, 3.2 Å deep: 22.53", "F bonded to Hf, 0.0 Å deep: 690.53", "Hf bonded to 6 O and F, 3.5 Å deep: 22.35", "Hf bonded to 5 F and O, 1.8 Å deep: 23.44", "Hf bonded to 3 O and 4 F, 2.7 Å deep: 22.87", "Hf bonded to 4 O and 2 F, 3.4 Å deep: 22.77"], "structure": {"about": "In Å, with z along the outward normal. The atoms with lines are numbered, and the rest of the species and the slab's nearest atoms follow.", "cell_ang": [[11.045, 0.0, 0.0], [-0.301, 10.819, 0.0], [0.0, 0.0, 23.0]], "atoms": ["F1 0.00 0.00 0.00", "F2 -1.50 0.12 0.69", "Hf3 -0.41 -0.15 -2.21", "O 1.55 -0.18 -1.15", "O -1.03 1.76 -1.74", "O -1.03 -1.99 -1.47", "O 0.95 1.10 -3.29", "O -1.11 -0.66 -4.20", "O -2.66 -0.12 -2.12", "O 0.96 -1.94 -3.09", "Hf -3.02 -2.18 -1.78", "Hf -0.09 3.10 -3.05", "Hf -3.11 -0.08 -4.28", "Hf 2.49 -2.02 -1.65", "Hf -0.21 -3.66 -2.44", "O -0.86 2.23 -4.78", "Hf 2.79 1.37 -2.31", "Hf 0.38 -1.92 -5.20"]}, "run_times": ["the ground state of a slab in VASP, in PBEsol and then r²SCAN and then HSE06, with its answer to a field (99 atoms): 2,418 s on 16 vCPUs (AMD EPYC).", "a core hole of a slab in VASP, in PBEsol and then r²SCAN and then HSE06, 3 runs (99 atoms): 1,060 to 1,479 s each on 16 vCPUs (AMD EPYC, Intel Xeon).", "a core hole of a slab in VASP, in r²SCAN and then HSE06 (99 atoms): 1,706 s on 16 vCPUs (AMD EPYC)."]}